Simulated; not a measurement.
{"formula": "La2NiMnO6", "space_group": "C2/m", "property": "phonon spectrum", "method": {"name": "harmonic phonons by finite displacements in r²SCAN+U", "program": "Our DFT code for the forces and phonopy 4.13 for the interpolation, with our own scripts for the force constants and sums", "known_error": "In our tests of r²SCAN, 11 of 136 crystals with a measured structure had an imaginary mode, and in 7 crystals whose lowest mode was at 20i to 73i cm⁻¹, VASP's lay within 9 cm⁻¹ of it."}, "notes": ["The force constants are from frozen waves at 6 distinct wavevectors, on a superlattice that is at least 10 Å across.", "The LO–TO splitting is from Born charges and ε∞ found by perturbation theory in our DFT code with PBEsol+U, on the crystal as relaxed in PBEsol+U, with a U of 3.9 eV on Mn and 6.2 eV on Ni, so the longitudinal modes and the highest frequency are less sure than the rest.", "The optical frequencies at Γ are without the shift of the longitudinal modes.", "The zone's boundary is listed only where a wave doubles the cell.", "The dispersion's lines are in the reciprocal axes of the conventional cell, and run from Γ up to the wave that doubles the primitive cell. A point with * is interpolated, which is least sure for the lowest branches, and can make a real mode imaginary. At ζ = 0 the longitudinal modes have their shift for that direction. A mode with * that lies below the lowest calculated one may be the interpolation's own error.", "A negative frequency is an imaginary one.", "Wavevectors q are in the reciprocal axes of the conventional cell.", "The remaining notes are on the crystal's structure and ground state.", "In our tests on oxides, the gap in r²SCAN with a U missed measured ones by 0.5 eV on average, and was about as often too wide as too narrow.", "r²SCAN+U can choose the wrong magnetic order, or give one to a crystal that really has none."], "caution": "Some of these results are doubtful; see the notes after them.", "values": {"has_imaginary_modes": true, "most_imaginary_frequency_cm-1": -46, "most_imaginary_at": "q = (1, 0, 0)", "highest_frequency_cm-1": 687, "optical_frequencies_at_gamma_cm-1": [70, 95, 137, 141, 147, 152, 159, 176, 256, 261, 281, 283, 297, 304, 378, 392, 400, 408, 411, 424, 440, 526, 531, 561, 564, 589, 666], "highest_longitudinal_frequency_at_gamma_cm-1": 668, "frequencies_at_zone_boundary_cm-1": {"q = (1, 0, 0)": [-46, 74, 100, 120, 139, 152, 162, 176, 182, 213, 222, 237, 269, 293, 310, 318, 338, 343, 365, 386, 417, 447, 485, 495, 532, 559, 564, 584, 610, 655], "q = (1, 0, 1/2)": [78, 95, 103, 115, 117, 125, 147, 172, 193, 212, 228, 235, 242, 266, 272, 308, 335, 354, 373, 393, 408, 420, 493, 510, 529, 531, 557, 562, 666, 687], "q = (0, 0, 1/2)": [81, 91, 96, 113, 117, 122, 162, 166, 183, 212, 222, 246, 248, 268, 272, 297, 321, 369, 374, 394, 404, 410, 504, 508, 529, 534, 560, 560, 665, 684], "q = (1/2, 1/2, 1/2)": [81, 89, 93, 114, 123, 128, 175, 179, 200, 225, 258, 262, 270, 273, 280, 308, 336, 353, 360, 367, 424, 427, 487, 498, 528, 557, 566, 586, 620, 646], "q = (1/2, 1/2, 0)": [86, 89, 105, 111, 125, 134, 174, 185, 205, 209, 238, 262, 262, 264, 292, 310, 321, 349, 376, 407, 413, 431, 469, 478, 523, 534, 556, 572, 659, 683]}, "dispersion_cm-1": {"(ζ, 0, 0)": {"ζ = 0": [0, 0, 0, 70, 95, 137, 141, 147, 152, 175, 196, 256, 261, 281, 296, 304, 324, 382, 392, 400, 411, 424, 440, 456, 526, 531, 564, 589, 650, 666], "ζ = 1/2*": [-45, 66, 111, 114, 117, 121, 151, 161, 166, 181, 214, 253, 282, 284, 296, 303, 323, 362, 369, 406, 413, 446, 463, 470, 538, 542, 566, 584, 643, 673], "ζ = 2/3*": [-48, 77, 99, 121, 129, 136, 155, 168, 182, 189, 226, 247, 264, 290, 304, 307, 333, 357, 360, 398, 416, 447, 477, 480, 536, 551, 563, 582, 633, 667], "ζ = 1": [-46, 74, 100, 120, 139, 152, 162, 176, 182, 213, 222, 237, 269, 293, 310, 318, 338, 343, 365, 386, 417, 447, 485, 495, 532, 559, 564, 584, 610, 655]}, "(0, ζ, 0)": {"ζ = 0": [0, 0, 0, 70, 95, 137, 147, 152, 159, 175, 194, 259, 261, 283, 297, 302, 327, 378, 392, 408, 411, 424, 435, 440, 526, 531, 561, 589, 656, 666], "ζ = 1/2*": [76, 87, 110, 115, 132, 144, 167, 178, 206, 213, 214, 264, 266, 279, 282, 317, 323, 345, 383, 399, 417, 427, 463, 479, 529, 530, 548, 578, 651, 667], "ζ = 1": [-46, 74, 100, 120, 139, 152, 162, 176, 182, 213, 222, 237, 269, 293, 310, 318, 338, 343, 365, 386, 417, 447, 485, 495, 532, 559, 564, 584, 610, 655]}, "(0, 0, ζ)": {"ζ = 0": [0, 0, 0, 70, 95, 137, 141, 147, 152, 162, 205, 256, 261, 281, 283, 304, 330, 379, 392, 400, 411, 412, 440, 489, 526, 531, 564, 572, 661, 666], "ζ = 1/4*": [52, 60, 93, 108, 129, 129, 139, 155, 155, 176, 196, 251, 253, 280, 291, 311, 314, 367, 377, 405, 407, 410, 475, 502, 528, 533, 559, 567, 661, 678], "ζ = 1/2": [81, 91, 96, 113, 117, 122, 162, 166, 183, 212, 222, 246, 248, 268, 272, 297, 321, 369, 374, 394, 404, 410, 504, 508, 529, 534, 560, 560, 665, 684]}}, "density_of_states": {"bin_width_cm-1": 40, "percent_of_modes": [0, 3, 10, 8, 9, 7, 9, 8, 5, 7, 7, 2, 5, 9, 5, 0, 6, 0], "percent_imaginary": 0.2}, "mean_frequency_cm-1": null, "zero_point_energy_meV_per_atom": null, "vibrational_entropy_J_per_K_mol_atoms": null, "isochoric_heat_capacity_J_per_K_mol_atoms": null}, "structure": {"cell": {"a": 9.476, "b": 5.45, "c": 5.533, "beta": 125.46}, "sites": [["La", "4i", 0.2501, 0, 0.745], ["Ni", "2a", 0, 0, 0], ["Mn", "2d", 0, 0.5, 0.5], ["O", "4i", 0.2585, 0, 0.1876], ["O", "8j", 0.0386, 0.2564, 0.298]], "relaxed_in": "r²SCAN+U (U = 2.4 eV on Ni and 1.7 eV on Mn)", "starting_structure": "a calculated one from the Open Quantum Materials Database"}, "ground_state": {"method": "r²SCAN+U", "program": "our DFT code", "energy_above_hull_meV_per_atom": 0, "magnetic_order": "ferromagnetic"}, "notes_on_the_results": {"notes": ["There are imaginary modes at 1 of the 6 wavevectors that were calculated. The lowest calculated mode is 46i cm⁻¹ at the zone-boundary point q = (1, 0, 0). It has 57% of its kinetic energy on La and 43% on O. O moves furthest. So the crystal would distort at 0 K, unless zero-point motion prevents it. Heat can make such a structure stable, which harmonic phonons can't show.", "The sums over the modes don't count as values, since they need every mode to be real. With every imaginary mode, which is 0.2% of all, taken as a real one of the same size, the sums over the zone give a mean frequency of 325 cm⁻¹, a zero-point energy of 60.4 meV per atom, and at 298 K an entropy of 21.1 and a heat capacity of 19.9 J/(K·mol of atoms). The lowest gap in the spectrum runs from 516 to 523 cm⁻¹.", "The forces are those of its calculated ferromagnetic order at 0 K."]}, "run_times": {"this_property": ["Our DFT code, r²SCAN+U single point (10 atoms, 6×6×6 k-mesh, spin-polarised): 51 s on 4 vCPUs (Intel Xeon).", "Our DFT code, r²SCAN+U single point, 84 runs (spin-polarised): from 11 s (10 atoms, 6×6×6 k-mesh) to 82 s (20 atoms, 108 k-points) on 16 vCPUs, summing to 63 min.", "Our DFT code, PBEsol+U single point, 2 runs (10 atoms, spin-polarised): 19 s (72 k-points) and 39 s (7×7×7 k-mesh) on 4 vCPUs (AMD EPYC).", "Our DFT code, PBEsol+U relaxation (10 atoms, 72 k-points, spin-polarised, 6 steps): 31 s on 4 vCPUs (AMD EPYC).", "Our DFT code, PBEsol+U single point with band energies (10 atoms, 7×7×7 k-mesh, bands at 153 k-points, spin-polarised): 33 s on 16 vCPUs (Intel Xeon).", "Our DFT code, PBEsol+U single point with band energies (10 atoms, 7×7×7 k-mesh, bands at 39 k-points, spin-polarised): 61 s on 4 vCPUs (AMD EPYC).", "Our DFT code, PBEsol+U DFPT permittivity and Born charges with their ground state (10 atoms, 5×5×5 k-mesh, further k-points of its own for the field's response, spin-polarised): 38 s on 16 vCPUs (Intel Xeon).", "phonopy, phonon spectrum and thermal properties from given force constants (10 atoms): 4 s on 4 vCPUs (AMD EPYC).", "phonopy, phonon density of states from given force constants (10 atoms): 3 s on 4 vCPUs (AMD EPYC).", "phonopy, phonon dispersion from given force constants (10 atoms): 1 s on 4 vCPUs (AMD EPYC).", "Together these used 17 vCPU-hours."]}}